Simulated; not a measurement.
{"material": "amorphous Si₅₄La₄₀Zr₆ oxide", "nominal_atomic_percent": {"La": 14.29, "O": 64.29, "Si": 19.29, "Zr": 2.14}, "how_its_cells_were_made": "The learned potential PET-MAD-S 1.6 cooled 6 melts of about 98 atoms (starting temperature 3700 to 4100 K) at 82 to 91 K/ps, with its pressure corrected to DFT's, to 45% of their starting temperature, and then to 300 K in a few ps. VASP, in r²SCAN+rVV10 without spin, then relaxed each glass's atoms and volume at 0 K. Springs kept the hot anions from pairing. So fast a quench leaves more disorder than a real glass has, and the composition may really crystallise or unmix.", "cell": "Number 5 of 6. One cell's values scatter about the glass's.", "atoms_in_the_cell": {"La": 14, "O": 63, "Si": 19, "Zr": 2}, "structure": {"method": "A learned potential's quench, last relaxed in r²SCAN+rVV10 by our DFT code.", "cubic_cell_side_angstrom": 11.119, "positions_angstrom": {"La": [[8.19, 5.25, 10.31], [5.62, 1.99, 0.51], [5.3, 10.44, 3.22], [9.63, 9.31, 9.72], [9.72, 7.88, 5.01], [2.03, 9.27, 4.57], [0.71, 7.47, 1.26], [6.84, 4.52, 5.97], [2.47, 7.89, 8.22], [0.48, 1.52, 4.02], [6.03, 8.59, 10.14], [5.88, 6.26, 2.63], [11.1, 4.03, 7.09], [3.82, 5.34, 10.69]], "O": [[4.74, 0.03, 10.9], [8.19, 2.35, 4.75], [9.88, 8.76, 2.54], [9.55, 6.78, 0.82], [3.67, 10.94, 4.86], [4.4, 3.98, 1.63], [9.89, 3.59, 0.21], [3.25, 9.29, 2.61], [5.28, 8.58, 1.29], [0.77, 10.5, 2.89], [3.83, 1.46, 7.35], [8.25, 9.07, 6.81], [5.75, 8.53, 4.44], [7.58, 4.55, 3.54], [5.25, 6.14, 5.15], [6.86, 0.17, 1.59], [6.21, 5.95, 0.34], [0.26, 8.24, 6.83], [10.14, 3.31, 3.18], [10.51, 1.91, 6.0], [2.02, 3.08, 11.02], [10.83, 5.57, 5.23], [8.82, 3.4, 7.07], [0.93, 5.43, 0.05], [4.17, 7.2, 9.6], [10.3, 5.3, 9.04], [7.98, 7.47, 8.96], [0.07, 1.72, 1.23], [1.77, 5.64, 8.66], [1.99, 2.79, 8.46], [3.77, 8.31, 6.19], [7.86, 7.37, 2.87], [0.75, 7.46, 3.84], [3.87, 9.91, 8.81], [2.9, 9.3, 0.01], [10.87, 9.85, 0.52], [6.19, 2.72, 7.28], [2.09, 2.9, 2.66], [7.42, 10.27, 8.92], [8.32, 0.64, 6.79], [6.04, 7.71, 7.14], [4.46, 1.57, 2.56], [9.41, 0.16, 2.54], [6.56, 5.02, 8.44], [0.47, 7.58, 9.87], [1.67, 3.14, 5.44], [4.08, 3.62, 4.24], [10.93, 10.23, 5.35], [3.64, 4.13, 6.8], [7.93, 2.38, 2.1], [8.91, 1.0, 0.08], [2.37, 5.59, 4.89], [4.51, 3.33, 9.17], [1.92, 10.19, 6.93], [8.02, 8.84, 0.49], [10.68, 10.49, 8.15], [2.27, 0.59, 10.0], [6.01, 10.55, 6.63], [11.07, 1.86, 9.72], [6.97, 3.04, 10.02], [3.14, 6.99, 1.29], [8.29, 6.52, 6.38], [0.83, 5.32, 2.67]], "Si": [[2.94, 4.11, 5.31], [3.53, 2.92, 7.88], [8.53, 3.26, 3.38], [1.57, 2.04, 9.87], [8.69, 7.92, 1.62], [3.67, 8.52, 1.27], [7.65, 7.59, 7.38], [7.46, 10.5, 7.33], [0.91, 5.87, 4.19], [10.58, 10.21, 2.05], [10.19, 2.01, 11.1], [8.91, 2.01, 6.22], [8.29, 0.85, 1.6], [3.42, 10.59, 10.22], [0.51, 5.95, 9.65], [6.18, 3.47, 8.68], [5.2, 7.67, 5.69], [3.72, 2.99, 2.75], [0.29, 9.9, 6.88]], "Zr": [[4.02, 10.74, 6.8], [0.61, 3.77, 1.38]]}}, "density": {"method": "The volume that VASP's r²SCAN+rVV10 gave after the learned potential's quench.", "known_error": "It was 4% from the measured density (root mean square) in 45 oxide glasses and dense films.", "g_per_cm3": 4.43}, "thermal_conductivity": {"method": "Calculated by the harmonic theory of Allen and Feldman, in r²SCAN+rVV10 without spin, by our plane-wave PAW DFT code. That relaxed the cell's atoms again at its volume, to 0.003 eV/Å, and found its force constants by perturbation theory, at 500 eV and Γ. They were interpolated to 4×4×4 wavevectors, with the long-ranged forces of the Born charges. A mode's diffusivity sums its couplings to the others by the heat flux, and we gave that sum's delta function a Gaussian's standard deviation of 1.2 meV, which is four spacings of the lower half of the modes. The modes have Bose–Einstein statistics, and the structure is frozen at every temperature. Anharmonicity, the long free paths of sound waves, any electrons' heat and a film's interfaces are left out.", "known_error": "It usually reads low, and it failed its check on films. For about 55 bulk oxide glasses at room temperature, it gave a median 0.8 of the measured value, and 0.65 to 1.1 for eight in ten. About a quarter of those were measured as diffusivities, which we multiplied by our own heat capacities. For 19 oxide and nitride films the median was 0.8 too, but that range was 0.5 to 1.6, and it predicted the changes between one laboratory's films no better than assuming none. In–Zn and In–Ga–Zn oxides read 0.45 to 0.75, and no oxide of Hf or Zr could be checked. Other temperatures are nearly unchecked, and the cold values can be much lower still, as Si₃N₄'s was at 100 K.", "at_300_k_w_per_m_k": 0.608, "along_x_y_and_z_at_300_k_w_per_m_k": [0.596, 0.576, 0.653], "by_temperature_w_per_m_k": {"100 K": 0.343, "150 K": 0.449, "200 K": 0.52, "250 K": 0.571, "300 K": 0.608, "400 K": 0.659, "500 K": 0.69, "600 K": 0.71}}, "dielectric_response": {"method": "Perturbation theory in r²SCAN+rVV10 by our DFT code, on a shifted 2×2×2 mesh, with the ions' part from the harmonic modes at Γ. One soft mode can dominate that part in a cell.", "known_error": "These weren't themselves checked against measurements. In 356 oxide cells both constants were a median 2% above those of a method in VASP, whose static constant erred by about 25% against measured oxides. That one was 1.6 to 1.8 times too high for five of nine films with much La or Zr, and only 0.4 to 0.6 of the four highest measured constants, those of Nb₂O₅, SrTa₂O₆, LaLuO₃ and a bismuth borate.", "electronic_dielectric_constant": 3.21, "static_dielectric_constant": 13.5, "mean_born_charges_e": {"La": 4.01, "O": -2.01, "Si": 3.22, "Zr": 4.77}}, "run_times": ["r²SCAN+rVV10 relaxation, perturbation theory with a field and Allen–Feldman sums in our DFT code (98 atoms): 478 s on 16 vCPUs (AMD EPYC)."]}